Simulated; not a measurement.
{"formula": "ZrTi2Ni3PdAs4", "space_group": "Pm", "property": "electric field gradients and quadrupole couplings", "method": {"name": "r²SCAN", "program": "our DFT code", "known_error": "In our tests on 74 crystals, 83 quadrupole couplings of various elements lay typically 10% from the measured ones, and within 25% four times in five, though small ones can be far off."}, "notes": ["The gradients are for atoms at rest. Vzz is the tensor's principal value of largest size. A coupling is the size of eQVzz/h, for the isotope's tabulated quadrupole moment Q (Stone, IAEA, INDC(NDS)-0833, 2021). A site's number counts its element's sites in the structure's order."], "caution": "Some of these results are doubtful; see the notes after them.", "values": {"sites": {"Zr": {"Vzz_1e21_V_per_m2": 4.81, "asymmetry": 0.99, "isotope": "91Zr", "quadrupole_coupling_size_MHz": 20.5, "highest_NQR_line_MHz": 5.42}, "Ti1": {"Vzz_1e21_V_per_m2": -2.04, "asymmetry": 0.28, "isotope": "49Ti", "quadrupole_coupling_size_MHz": 12.2, "highest_NQR_line_MHz": 2.59}, "Ti2": {"Vzz_1e21_V_per_m2": -1.49, "asymmetry": 0.38, "isotope": "49Ti", "quadrupole_coupling_size_MHz": 8.91, "highest_NQR_line_MHz": 1.88}, "Ni1": {"Vzz_1e21_V_per_m2": 1.26, "asymmetry": 0.33, "isotope": "61Ni", "quadrupole_coupling_size_MHz": 4.92, "highest_NQR_line_MHz": 2.51}, "Ni2": {"Vzz_1e21_V_per_m2": 3.32, "asymmetry": 0.39, "isotope": "61Ni", "quadrupole_coupling_size_MHz": 13.0, "highest_NQR_line_MHz": 6.67}, "Ni3": {"Vzz_1e21_V_per_m2": -1.06, "asymmetry": 0.43, "isotope": "61Ni", "quadrupole_coupling_size_MHz": 4.15, "highest_NQR_line_MHz": 2.14}, "Pd": {"Vzz_1e21_V_per_m2": null}, "As1": {"Vzz_1e21_V_per_m2": 9.39, "asymmetry": 0.06, "Vzz_axis": "towards a neighbouring Ni", "isotope": "75As", "quadrupole_coupling_size_MHz": 70.6, "highest_NQR_line_MHz": 35.3}, "As2": {"Vzz_1e21_V_per_m2": -3.48, "asymmetry": 0.83, "Vzz_axis": "at 62° to its shortest bond (to Ni)", "isotope": "75As", "quadrupole_coupling_size_MHz": 26.2, "highest_NQR_line_MHz": 14.5}, "As3": {"Vzz_1e21_V_per_m2": 3.55, "asymmetry": 0.97, "Vzz_axis": "at 65° to its shortest bond (to Ni)", "isotope": "75As", "quadrupole_coupling_size_MHz": 26.7, "highest_NQR_line_MHz": 15.3}, "As4": {"Vzz_1e21_V_per_m2": 14.0, "asymmetry": 0.84, "Vzz_axis": "at 49° to its shortest bond (to Ni)", "isotope": "75As", "quadrupole_coupling_size_MHz": 105, "highest_NQR_line_MHz": 58.3}}}, "structure": {"cell": {"a": 6.236, "b": 3.752, "c": 7.316, "beta": 90.83}, "sites": [["Zr", "1a", 0, 0, 0], ["Ti", "1b", 0.0693, 0.5, 0.3695], ["Ti", "1b", 0.565, 0.5, 0.4952], ["Ni", "1a", 0.3994, 0, 0.2409], ["Ni", "1a", 0.8887, 0, 0.6241], ["Ni", "1b", 0.6847, 0.5, 0.1252], ["Pd", "1b", 0.167, 0.5, 0.7443], ["As", "1a", 0.289, 0, 0.5474], ["As", "1a", 0.776, 0, 0.3159], ["As", "1b", 0.3091, 0.5, 0.0712], ["As", "1b", 0.7502, 0.5, 0.8014]], "relaxed_in": "r²SCAN", "starting_structure": "a calculated one from the Open Quantum Materials Database"}, "ground_state": {"method": "r²SCAN", "program": "our DFT code", "energy_above_hull_meV_per_atom": 26, "magnetic_order": "none"}, "notes_on_the_results": {"notes": ["In 10²¹ V/m², Vzz comes out as −3.22 (asymmetry 0.12) at Pd. That isn't given as a value, since it's what is left of large parts that cancel, on which our codes have disagreed.", "By Löwdin's projections, As1's p orbital along the axis of Vzz holds 1.25 electrons, and the two across it 1.34 each on average; As3's p orbital along the axis of Vzz holds 1.29 electrons, and the two across it 1.31 each on average; As4's p orbital along the axis of Vzz holds 1.18 electrons, and the two across it 1.32 each on average. These counts move charge from anions to cations, so they compare only between sites with like neighbours, and to about 0.03 electron. In our tests an imbalance of under 0.2 electron followed the gradient poorly.", "The gradient at Ni1, Ni2 and Ni3 is less sure than the known error says. In our repeats of gradients over 0.3 × 10²¹ V/m² that passed our other checks, our DFT code's and VASP's sizes differed by over a quarter at 17 of 48 sites of Ni and 12 of 44 of Ir, against 4% of all others.", "At Zr, Ti1, Ti2, Ni1, Ni2 and Ni3, a coarser mesh of k-points may change the gradient by up to a quarter, or by 0.04 × 10²¹ V/m² where it is small.", "Where the asymmetry is near 1, Vzz's sign and axis say little."]}, "run_times": {"this_property": ["Our DFT code, r²SCAN single point with electric field gradients, 2 runs (11 atoms): 24 s (512 k-points) and 46 s (1,080 k-points) on 16 vCPUs (AMD EPYC).", "Our DFT code, r²SCAN single point (11 atoms, 512 k-points): 38 s on 16 vCPUs (AMD EPYC).", "Together these used 29 vCPU-minutes."]}}